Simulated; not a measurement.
{"formula": "ZnGeN2", "space_group": "Pna2_1", "property": "relaxed structure and ground state", "method": {"name": "AM05", "program": "VASP 6.6.1", "in_general": "The crystal is relaxed with density functional theory in VASP, a plane-wave PAW code, using AM05, a GGA functional, with spin. DFT starts from a learned potential's guess (PET-MAD or PET-OMat) where that lies near the starting structure, and from the starting structure too where the guess goes far. A few collinear magnetic orders are tried wherever a moment survives, and the relaxation keeps the starting symmetry unless such an order lowers it. All this is at 0 K, for perfectly ordered crystals, without zero-point energy, spin–orbit coupling, a Hubbard U or long-range dispersion forces. VASP gives the energies, forces and stresses, and our own optimiser moves the atoms and the cell, with the stress corrected for the finite cutoff.", "caveats": ["H₂ and N₂ may have been run in smaller boxes in this functional, which moves their energies by about 4 and 3 meV per atom."]}, "structure": {"cell": {"a": 5.443, "b": 6.408, "c": 5.183}, "sites": [["Zn", "4a", 0.0841, 0.1247, 0], ["Ge", "4a", 0.0771, 0.6255, 0.0004], ["N", "4a", 0.0668, 0.6109, 0.3599], ["N", "4a", 0.0971, 0.1394, 0.3916]], "relaxed_in": "AM05", "starting_structure": "a measured one from the Crystallography Open Database", "before_relaxation": {"space_group": "Pna2_1", "cell": {"a": 5.454, "b": 6.441, "c": 5.194}, "sites": [["Zn", "4a", 0.083, 0.12, 0], ["Ge", "4a", 0.083, 0.625, 0], ["N", "4a", 0.07, 0.615, 0.365], ["N", "4a", 0.095, 0.14, 0.385]]}}, "values": {"volume_Å3_per_atom": 11.3, "density_g_per_cm3": 6.1, "formation_energy_eV_per_atom": -0.24, "band_gap_eV": 1.94, "least_direct_gap_eV": 1.94, "magnetic_order": "none"}, "measured": ["Measured at an unlisted temperature: a = 5.454 Å, b = 6.441 Å and c = 5.194 Å (Wintenberger et al., Materials Research Bulletin 8, 1049, 1973; COD 1528213). The relaxed volume is 0.9% smaller. In the measured cell, the relaxed fractional coordinates put every atom within 0.05 Å of its measured place."], "notes_on_the_results": {"notes": ["Relaxed ZnGeN₂: space group Pna2_1, 16 atoms in the primitive cell, 11.30 Å³ per atom, 6.10 g/cm³", "Neighbours: Zn has 4 N (1 at 2.02, 1 at 2.03 and 2 at 2.04 Å) [ZnN₄ tetrahedron, angles 107 to 114°]. Ge has 4 N (1 at 1.85, 1 at 1.86 and 2 at 1.87 Å) [GeN₄ tetrahedron]. N1 has 2 Ge at 1.85 and 1.87 Å and 2 Zn at 2.02 and 2.04 Å. N2 has 2 Ge at 1.86 and 1.87 Å and 2 Zn at 2.03 and 2.04 Å. The shortest Zn–Ge distance is 3.13 Å, Ge–Ge 3.15 Å and Zn–Zn 3.16 Å.", "Formation energy: −0.240 eV per atom, from hcp Zn (space group P6_3/mmc), Ge (space group Fd-3m) and N₂ molecules.", "Magnetism: no moments survive from a start with parallel spins.", "Band gap (AM05): 1.94 eV, direct, at Γ."]}, "run_times": {"this_calculation": ["VASP, AM05 single point, 2 runs (16 atoms): 42 s (36 k-points, spin-polarised, light settings) and 52 s (120 k-points) on 32 vCPUs (AMD EPYC).", "The learned potential PET-OMat, finite-difference Hessian to precondition DFT's relaxation (16 atoms): 10 s on 4 vCPUs (Intel Xeon).", "VASP, AM05 relaxation (16 atoms, 36 k-points, 3 steps): 73 s on 32 vCPUs (AMD EPYC).", "VASP, AM05 single point with band energies (16 atoms, 54 k-points, bands at 97 k-points): 2.3 min on 32 vCPUs (AMD EPYC).", "Together these used 2.7 vCPU-hours."]}}